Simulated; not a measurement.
{"formula": "Hg3ZrS2Cl6", "space_group": "P2_1/c", "property": "lattice thermal conductivity", "of": {"temperature_K": 300}, "method": {"name": "the phonons' Boltzmann equation with three-phonon, four-phonon and isotope scattering, and wave-like tunnelling between branches, on forces from r²SCAN+rVV10", "program": "The DFT code, phono3py 4.13 and FourPhonon 1.3, with our own scripts for the force constants", "known_error": "Our test against measurement left out runs that failed such a check."}, "notes": ["An element's sites are numbered in the order in which the structure lists them.", "Wavevectors q are in the reciprocal axes of the conventional cell.", "The values leave out spin–orbit coupling.", "The remaining notes are on the crystal's structure and ground state.", "The gap of a halide in r²SCAN+rVV10 is typically 25 to 35% too narrow, by our tests."], "caution": "Some of these results are doubtful; see the notes after them.", "values": {"conductivity_W_per_m_K": null}, "structure": {"cell": {"a": 6.546, "b": 7.337, "c": 12.95, "beta": 92.29}, "sites": [["Hg", "2a", 0, 0, 0], ["Hg", "4e", 0.0081, 0.1971, 0.2631], ["Zr", "2d", 0.5, 0, 0.5], ["S", "4e", 0.1633, 0.5435, 0.6688], ["Cl", "4e", 0.1738, 0.6432, 0.9397], ["Cl", "4e", 0.3544, 0.0548, 0.6702], ["Cl", "4e", 0.3697, 0.2049, 0.9342]], "relaxed_in": "r²SCAN+rVV10", "starting_structure": "a measured one from the Crystallography Open Database"}, "ground_state": {"method": "r²SCAN+rVV10", "program": "dft", "energy_above_hull_meV_per_atom": 0, "magnetic_order": "none"}, "notes_on_the_results": {"notes": ["The conductivity isn't settled, since much of the heat would pass by tunnelling between modes, which this method overestimates in a crystal of weakly bound layers, chains or molecules.", "The solution itself came to 0.59 W/(m K), as a mean over directions. That and the figures below may be far off, and count as no values. The force constants were fitted to the forces in 70 randomly displaced supercells, with Born charges found by perturbation theory with r²SCAN.", "By direction, the solution came to 0.42 W/(m K) along a, 0.66 along b and 0.68 along c, and its principal values are 0.41, 0.66 and 0.69. The lowest lies 8° from the normal to b and c. The lowest isn't settled, since much of it is tunnelling between modes, which this method overestimates across weakly bound layers or chains.", "The heat capacity is 1.50 MJ/(m³ K). In displacements as large as classical thermal motion's, the cubic forces are 20% of the harmonic ones. The strongest bonds set that figure, which says little of a loosely held atom. Over all the modes, most of which carry little heat, the phonons' widths are on average 5.9% of their frequencies. Four-phonon collisions make 20% of the scattering of those that carry the heat.", "Half of the heat is carried by phonons below 21 cm⁻¹, and nine tenths below 88, in a spectrum that reaches 355 and whose widest gap runs from 167 to 237. Half is carried by free paths of over 16 nm, in modes that hold 0.50% of the heat capacity. Half is carried by phonons that are faster than 1.3 km/s, and half by those that live longer than 11 ps. These medians follow whichever modes still carry the heat, so more scattering can raise them.", "By frequency, in steps of 50 cm⁻¹ from zero, the shares of the heat are 82, 9, 1, 0, 0 and 4%, with 4% above 300. By branch, counted from the lowest at each wavevector, the first 6 carry 24, 20, 20, 3, 3 and 1%, and the other 66 together 29%.", "These are the 8 modes with the largest shares of the heat on this mesh of 245 wavevectors, each with its number of equivalent wavevectors, its frequency, speed and lifetime, and their joint share: branch 3 at q = (0, 0, 1/5), ×2, 16 cm⁻¹, 2.9 km/s, 32 ps, 5.1%; branch 1 at q = (0, 1/7, 1/5), ×4, 11 cm⁻¹, 1.7 km/s, 33 ps, 3.9%; branch 3 at q = (0, 1/7, 0), ×2, 17 cm⁻¹, 2.4 km/s, 23 ps, 3.5%; branch 1 at q = (0, 1/7, 0), ×2, 9 cm⁻¹, 1.3 km/s, 56 ps, 2.5%; branch 3 at q = (1/7, 0, 0), ×2, 19 cm⁻¹, 2.4 km/s, 15 ps, 2.5%; branch 1 at q = (0, 0, 1/5), ×2, 7 cm⁻¹, 1.5 km/s, 53 ps, 2.3%; branch 3 at q = (0, 1/7, 1/5), ×4, 23 cm⁻¹, 2.2 km/s, 10 ps, 2.2%; branch 2 at q = (0, 1/7, 1/5), ×4, 14 cm⁻¹, 1.6 km/s, 20 ps, 2.2%. The modes nearest Γ also stand for the longer waves that the mesh misses, so their shares, and those of the lowest frequencies, depend on the mesh. The four-phonon rates are sampled at random, so the lifetime and share of a mode that is scattered mostly that way can be far off.", "It would be 19% higher without four-phonon scattering, the same with one isotope of each element, and the same by relaxation times. Tunnelling between modes gives 31% of it, or 0.18 W/(m K), which is left out of the shares of the heat above. Our own correction for the longest sound waves, which phono3py's mesh samples poorly, gives 11% of the conductivity. In grains of 100 nm, whose walls scatter every phonon, it is 0.51 W/(m K), or 86% as much. That includes 0.18 W/(m K) of tunnelling, which was calculated again with the walls' scattering added to the modes' widths. Of the heat in those grains, tunnelling aside, half is carried below 24 cm⁻¹ and nine tenths below 139, and the lowest three branches carry 56%. Tunnelling isn't calculated again for the mean values without four-phonon scattering and with one isotope of each element, but is held at 0.18 W/(m K).", "By the fitted force constants, the lowest optical mode at Γ is 28 cm⁻¹, with 94% of its kinetic energy on Hg (94% on Hg2); and the lowest mode of the waves that double the cell, at q = (0, 0, 1/2), is 18 cm⁻¹, with 68% of its kinetic energy on Hg (53% on Hg2 and 16% on Hg1) and 18% on Cl. Under 40 cm⁻¹ the fit can be off by tens of cm⁻¹, and can hide a weak instability. A mode can be low because its atoms are heavy, so these shares needn't show which atom is held most loosely.", "At 300 K its phonons are strongly damped. Heat then also shifts their frequencies, which is left out, and can change the value by a third or more.", "A separate calculation of its harmonic spectrum, by frozen waves, found no imaginary mode at its own wavevectors."]}, "run_times": {"this_property": ["Drawing of randomly displaced supercells: 2 s on 4 vCPUs (AMD EPYC).", "r²SCAN+rVV10 single point, 74 runs: from 7 s (72 atoms, 2 k-points) to 56 s (120 atoms, 6 k-points) on 16 vCPUs (AMD EPYC), summing to 21 min.", "r²SCAN DFPT permittivity and Born charges with their ground state (24 atoms, 18 k-points, further k-points of its own for the field's response): 87 s on 4 vCPUs (Intel Xeon 6975P-C).", "phono3py and FourPhonon, phonon Boltzmann transport with three-phonon scattering and randomly sampled four-phonon processes, after a fit of force constants to given forces (24 atoms, 245 three-phonon q-points): 8.3 min on 16 vCPUs (AMD EPYC).", "Together these used 7.9 vCPU-hours."]}}